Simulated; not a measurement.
{"formula": "Ti3NbN4", "space_group": "Pm-3m", "property": "core-level shift in X-ray photoemission", "of": {"line": "N 1s", "reference": "TiN, in space group 225"}, "method": {"name": "r²SCAN without spin–orbit coupling, with a core electron lifted to the Fermi level on one atom in a supercell of 64 atoms, and the valence electrons relaxed (ΔSCF). Our own script subtracts the reference crystal's result", "program": "VASP 6.6.1", "known_error": "In our tests on 43 lines of metals it missed the measured shifts by 0.3 eV on average, and Pd's and Pt's in intermetallics were about 0.6 too high."}, "notes": ["The sites of N are numbered as the structure lists them, and a value without a site is the mean over its atoms.", "A positive shift is a higher binding energy than the reference's. The initial-state part is from the level's depth in the ground state, and the screening part is positive where the hole is screened less well than in the reference. Satellites, vibrations and surfaces are left out.", "The level's depth is from the crystal's own cell, and the screening part from two runs of the supercell with the same settings, with the hole and without. There the hole's atom is a species of its own, and the others may have softer PAW files.", "The reference was calculated at its measured structure."], "structure": {"cell": {"a": 4.285}, "sites": [["Ti", "3c", 0, 0.5, 0.5], ["Nb", "1a", 0, 0, 0], ["N", "1b", 0.5, 0.5, 0.5], ["N", "3d", 0.5, 0, 0]], "relaxed_in": "r²SCAN", "starting_structure": "an ordered model of a disordered alloy, made by putting other elements into a structure from the Materials Project or the Crystallography Open Database and relaxing it with the learned potential PET-OMat"}, "values": {"binding_energy_from_the_fermi_level_eV": 397.38, "binding_energy_shift_eV": 0.21, "initial_state_part_eV": 0.27, "screening_part_eV": -0.06, "binding_energy_from_the_fermi_level_by_site_eV": {"N1": 397.2, "N2": 397.44}, "binding_energy_shift_by_site_eV": {"N1": 0.03, "N2": 0.27}, "initial_state_part_by_site_eV": {"N1": 0.1, "N2": 0.33}, "screening_part_by_site_eV": {"N1": -0.07, "N2": -0.06}, "counted_from": "the Fermi level", "reference_counted_from": "the Fermi level"}, "ground_state": {"method": "r²SCAN", "program": "our DFT code", "energy_above_hull_meV_per_atom": 61, "magnetic_order": "none"}, "run_times": {"this_property": ["VASP, r²SCAN ground state with its core levels, 2 runs: 33 s (8 atoms, 1,024 k-points) and 46 s (2 atoms, 22×22×22 k-mesh) on 16 vCPUs (AMD EPYC).", "VASP, r²SCAN ΔSCF core-level binding energy from a ground state and a core-hole run, 3 runs: from 6.1 min (54 atoms, 4×4×4 k-mesh) to 14 min (64 atoms, 54 k-points) on 16 vCPUs (AMD EPYC), summing to 27 min.", "Together these used 7.7 vCPU-hours.", "Its runs, timed or not, include those on its reference."]}}